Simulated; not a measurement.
{"formula": "W3Te4Se2", "space_group": "P3m1", "property": "refractive index and optical absorption", "method": {"name": "r²SCAN+rVV10 by independent particles, moved to HSE06's gap, without excitons, local fields, phonons or spin–orbit coupling", "program": "dft", "known_error": "In our test on PbTe, whose gap spin–orbit coupling nearly closes, this method falsely made it a solar cell of 28% efficiency."}, "notes": ["Local fields would lower the index and the absorption most for light polarised perpendicular to its layers. In our tests on four layered semiconductors, that index less the one within the layers was 0.2 to 0.6 too high, so a large birefringence may be half the real one, and a small one many times too small or of the wrong sign. If p, d or f levels of W and Te form a band edge, spin–orbit coupling mixes them, which can brighten a weak or forbidden transition, though not one that parity forbids, and can shrink the spread between polarisations.", "The remaining notes are on the crystal's structure and ground state.", "The ground state's two gaps alone don't show whether spin–orbit coupling has inverted the bands.", "With spin–orbit coupling a gap in r²SCAN+rVV10 is usually too narrow, unless the bands are inverted, so it needn't be nearer the real one than the gap without."], "caution": "Some of these results are doubtful; see the notes after them.", "values": {"refractive_index_at_long_wavelengths": 3.66, "electronic_permittivity": 13.4, "refractive_index_at_589_nm": 4.38, "refractive_index_at_589_nm_by_polarisation": {"across c": 4.77, "along c": 3.57}, "birefringence_at_long_wavelengths": 0.78, "birefringence_at_589_nm": 1.198, "abbe_number": null, "onset_of_direct_absorption_at_1_per_μm_eV": 1.45, "onset_above_band_gap_eV": 0.77, "onset_of_direct_absorption_at_10_per_μm_eV": 1.8, "direct_absorption_at_589_nm_per_μm": 23, "efficiency_of_an_ideal_solar_cell_0.5_μm_thick_by_direct_absorption_percent": 11.3}, "structure": {"cell": {"a": 3.451, "c": 21.485}, "sites": [["W", "1a", 0, 0, 0], ["W", "1a", 0, 0, 0.348], ["W", "1b", "1/3", "2/3", 0.6652], ["Te", "1a", 0, 0, 0.5798], ["Te", "1a", 0, 0, 0.7506], ["Te", "1b", "1/3", "2/3", 0.0853], ["Te", "1b", "1/3", "2/3", 0.9146], ["Se", "1b", "1/3", "2/3", 0.2729], ["Se", "1b", "1/3", "2/3", 0.4232]], "relaxed_in": "r²SCAN+rVV10", "starting_structure": "a calculated one from the Alexandria database"}, "ground_state": {"method": "r²SCAN+rVV10", "program": "dft", "energy_above_hull_meV_per_atom": 61, "magnetic_order": "none"}, "notes_on_the_results": {"notes": ["Spin–orbit coupling takes much of HSE06's gap, so this spectrum, which lacks it, may be far from the real one.", "Every transition is moved up by 0.25 eV, which makes the least direct gap 0.68 eV, as in HSE06. That is also its band gap.", "The transition across r²SCAN+rVV10's least direct gap, at H, is forbidden or nearly so: its Kane energy 2|p|²/m is under 0.01 eV. The first transition at that point whose mean Kane energy is 1 eV or more lies 0.79 eV higher.", "Direct absorption that is under 1 per μm, but can still matter in a thick piece, begins at the least direct gap of 0.68 eV.", "Some polarisation reaches 1 per μm at 1.44 eV, and at 1.89 eV all of them do, a spread of 0.44 eV. By axis, it is first reached at 1.44 eV across c and 1.89 eV along c.", "Up to 8 eV, the mean ε₂, smoothed, has peaks of 15 at 2.8 eV and 16 at 4.7 eV.", "Light of 589 nm lies above the direct gap, so the index there is the real part of a complex one, which we haven't tested and which can change fast with the wavelength. The mean index doesn't rise from 656 nm to 486, where it is 4.57 and 4.22, so it has no Abbe number.", "Sunlight (AM1.5G) offers 61.1 mA/cm² above the band gap of 0.68 eV, of which a film 500 nm thick on a mirror, with no reflection at its front, absorbs 31.9. With only the radiative loss of a perfect absorber with that gap, a film's efficiency would be 11.3%.", "Spin–orbit coupling, which is left out, narrows the least direct gap by 0.29 eV, and may move the onsets by as much. A solar cell's efficiency could be far from this one.", "The onsets share the error of HSE06's gap. In our tests on 27 semiconductors to which it gave under 1 eV, HSE06 missed the measured gap by 0.2 eV on average.", "The remaining notes are on the crystal's structure and ground state.", "In r²SCAN+rVV10, a gap as narrow as this crystal's is often half the real one, or less."]}, "run_times": {"this_property": ["HSE06 single point with band energies (9 atoms, 144 k-points, bands at 4 k-points): 1.9 min on 16 vCPUs (AMD EPYC).", "HSE06 single point (9 atoms, 144 k-points): 2.6 min on 16 vCPUs (AMD EPYC).", "r²SCAN+rVV10 single point with independent-particle optics, 2 runs (9 atoms, 200 k-points): 47 s (1 k-point for the optics, 27 empty bands) and 19 min (56 empty bands) on 4 vCPUs (AMD EPYC).", "Together these used 2.5 vCPU-hours."]}}